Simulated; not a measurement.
{"formula": "Cs2Au2SnS4", "space_group": "Fddd", "property": "Seebeck coefficient against doping and temperature", "of": {"carriers": "electrons"}, "method": {"name": "Boltzmann equation at a constant relaxation time, on HSE06's bands with spin–orbit coupling, as our own script fitted them to its levels and r²SCAN's", "program": "The DFT code and BoltzTraP2 26.3.1", "known_error": "In our only tests with gaps over 1 eV in r²SCAN, on three oxides and TiCoSb, whose gaps reach 2.2 eV, it fell short of all 14 measured coefficients, typically by a third. Our checks add no k-points between the lines that a note describes, so a value can occasionally be off by several times what they show, above all where many bands cross near an edge, as in a supercell."}, "notes": ["Each mass is that of one parabolic band with as many electrons and the same conductivity or Seebeck coefficient.", "The values without an axis are for grains of all orientations side by side.", "While one sign of carrier conducts, the coefficient depends on how the relaxation time changes with energy, and not on its length. The second set of values has scattering in proportion to the density of states, which in doped crystals missed measurements by more, nearly always falling short, and sometimes had the wrong sign.", "Doping only moves the Fermi level in the static crystal's bands, which is crude at 10²¹ per cm³. Phonon drag and polarons are left out, and whether the crystal can be so doped or so heated isn't calculated.", "The remaining notes are on the crystal's structure and ground state.", "The gap in r²SCAN+rVV10 is typically 20 to 30% too narrow, by our tests.", "With spin–orbit coupling a gap in r²SCAN+rVV10 is usually too narrow, so it needn't be nearer the real one than the gap without."], "values": {"net_doping_per_cm3": [1e+18, 1e+19, 1e+20, 1e+21], "seebeck_coefficient_microvolt_per_K": {"300 K": [-374, -187, -58, -36], "600 K": [-472, -278, -122, -54], "900 K": [-547, -352, -181, -69]}, "seebeck_coefficient_with_scattering_by_density_of_states_microvolt_per_K": {"300 K": [-326, -143, -24, 29], "600 K": [-411, -218, -52, 51], "900 K": [-468, -271, -91, 40]}, "seebeck_coefficient_by_axis_microvolt_per_K": {"a": {"300 K": [-373, -186, -56, -41], "600 K": [-470, -277, -123, -60], "900 K": [-548, -354, -185, -75]}, "b": {"300 K": [-376, -188, -59, -27], "600 K": [-472, -278, -117, -41], "900 K": [-541, -345, -171, -58]}, "c": {"300 K": [-375, -187, -58, -38], "600 K": [-473, -280, -125, -57], "900 K": [-550, -355, -185, -73]}}, "conductivity_over_relaxation_time_1e18_per_ohm_m_s": {"300 K": [0.068, 0.67, 5.7, 27], "600 K": [0.061, 0.6, 5.1, 24], "900 K": [0.049, 0.49, 4.2, 21]}, "conductivity_over_relaxation_time_by_axis_1e18_per_ohm_m_s": {"a": {"300 K": [0.056, 0.55, 4.5, 24], "600 K": [0.05, 0.49, 4.1, 21], "900 K": [0.04, 0.39, 3.4, 18]}, "b": {"300 K": [0.064, 0.63, 5.5, 21], "600 K": [0.058, 0.57, 4.9, 19], "900 K": [0.046, 0.45, 3.8, 16]}, "c": {"300 K": [0.085, 0.83, 7.1, 37], "600 K": [0.076, 0.75, 6.4, 32], "900 K": [0.062, 0.61, 5.3, 28]}}, "fermi_level_above_the_conduction_band_bottom_eV": {"300 K": [-0.05, 0.02, 0.18, 0.42], "600 K": [-0.15, -0.03, 0.15, 0.4], "900 K": [-0.29, -0.11, 0.1, 0.38]}, "conductivity_mass_in_electron_masses": {"300 K": [0.41, 0.42, 0.49, 1.0], "600 K": [0.46, 0.47, 0.55, 1.2], "900 K": [0.57, 0.58, 0.68, 1.4]}, "seebeck_mass_in_electron_masses": {"300 K": [0.4, 0.4, 0.42, 1.2], "600 K": [0.42, 0.43, 0.5, 0.9], "900 K": [0.5, 0.51, 0.58, 0.79]}, "highest_power_factor_over_relaxation_time_1e10_W_per_m_K2_s": {"300 K": 4.9, "600 K": 10, "900 K": 15}, "doping_at_that_power_factor_per_cm3": {"300 K": 6e+20, "600 K": 5e+20, "900 K": 3e+20}, "seebeck_coefficient_at_that_power_factor_microvolt_per_K": {"300 K": -48, "600 K": -80, "900 K": -124}, "with_a_coefficient_of_at_least_100_microvolt_per_K": {"highest_power_factor_over_relaxation_time_1e10_W_per_m_K2_s": {"300 K": 2.5, "600 K": 8.3}, "doping_at_that_power_factor_per_cm3": {"300 K": 2e+19, "600 K": 2e+20}, "seebeck_coefficient_at_that_power_factor_microvolt_per_K": {"300 K": -134, "600 K": -100}}, "gap_of_these_bands_eV": 2.85}, "structure": {"origin_choice": 2, "cell": {"a": 6.146, "b": 14.191, "c": 24.404}, "sites": [["Cs", "16g", 0.125, 0.125, 0.3075], ["Au", "16g", 0.125, 0.125, 0.5605], ["Sn", "8a", 0.125, 0.125, 0.125], ["S", "32h", 0.0851, 0.2719, 0.4344]], "relaxed_in": "r²SCAN+rVV10", "starting_structure": "a measured one from the Crystallography Open Database"}, "ground_state": {"method": "r²SCAN+rVV10", "program": "dft", "energy_above_hull_meV_per_atom": 0, "magnetic_order": "none"}, "notes_on_the_results": {"notes": ["The bands are r²SCAN's, corrected by a fit to HSE06's own levels at 36 k-points. Near the edges the fit misses a point that is left out of it by about 4 meV, on average.", "The bands have a gap of 2.85 eV, against a gap of 2.21 eV in r²SCAN with spin–orbit coupling.", "The sums count the calculated bands' states within 1.2 eV of the band edges, with BoltzTraP2's limit on the Fermi function's argument (fd._FD_XMAX) set to 60. For the second set, our script finds the mean squared velocity at each energy in bins of 0.005 meV, on up to eight randomly shifted k-meshes.", "BoltzTraP2 interpolated the bands from 671 k-points that symmetry leaves distinct, and misses further points near the edges by about 1 meV. The crystal's lattice planes lie up to 12.2 Å apart, so each k-point near a band edge was put on a line of 16 across the zone, at right angles to those planes. As a check, the sums were repeated with lines of half as many, and with a Fourier series that is smoother from one line to the next, each time with other random shifts. That changes the given tables of Seebeck coefficients and conductivities by 2% or less, with a coefficient's size taken as at least 86 μV/K and at most 500.", "The highest power factor is sought among the dopings of 10¹⁷ to 10²¹ per cm³ that give the coefficient the carriers' own sign, and leave the Fermi level within 0.5 eV of the gap. At 300 and 600 K its coefficient is under 100 μV/K in size, so the carriers' own conduction of heat would leave a poor thermoelectric."]}, "run_times": {"this_property": ["r²SCAN single point, 2 runs (18 atoms): 16 s (20 k-points) and 30 s (80 k-points) on 4 vCPUs (AMD EPYC).", "r²SCAN single point with band energies, 2 runs (18 atoms, 20 k-points): 12 s (bands at 27 k-points) and 20 s (bands at 45 k-points) on 16 vCPUs (AMD EPYC).", "r²SCAN single point with band energies (18 atoms, 20 k-points, bands at 15 k-points): 16 s on 4 vCPUs (AMD EPYC).", "r²SCAN+SOC single point with band energies, 7 runs (18 atoms, 20 k-points): from 14 s (bands at 5 k-points) to 44 s (bands at 57 k-points) on 16 vCPUs (AMD EPYC), summing to 3.2 min.", "Gaussian-process model of a hybrid's correction to the bands, 3 runs: 1 to 2 s each on 4 vCPUs (AMD EPYC), summing to 4 s.", "HSE06+SOC single point with band energies, 5 runs (18 atoms, 12 k-points, bands at 6 k-points, light settings): 70 s to 4.8 min each on 32 vCPUs, summing to 13 min.", "r²SCAN+SOC single point with band energies, 7 runs (18 atoms, 20 k-points): from 59 s (bands at 74 k-points) to 3.5 min (bands at 75 k-points) on 16 vCPUs (Intel Xeon), summing to 16 min.", "BoltzTraP2, band interpolation and Boltzmann transport, 3 runs (18 atoms, 16 bands): from 13 s (359 irreducible k-points) to 19 s (671 irreducible k-points) on 4 vCPUs (Intel Xeon), summing to 47 s.", "Together these used 12 vCPU-hours."]}}